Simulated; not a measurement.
{"material": "amorphous P₀.₉Tb₀.₁O₂.₄ on GaN", "family": "amorphous insulators on GaN and silicon carbide", "design": {"channel": "GaN", "host": "P", "guest": "Tb", "share": 0.1, "nitrogen": 0}, "what": "one periodic stack of amorphous P₀.₉Tb₀.₁O₂.₄ and GaN(0001), with two interfaces", "formula": "Ga120Tb3H18N120O86P29", "method": "Quenched from the melt with the learned potential PET-MAD, and partly relaxed in r²SCAN (our DFT code) with the channel's inner planes held. The barriers use this stack's line-up, HSE06 edges for the channel, and dielectric-dependent PBE0 edges for the vibrating glass. The channel is two mirrored halves, whose backs are capped with hydrogen and face each other across a gap.", "check_against_measurements": {"summary": "Barriers for holes were compared with 18 photoemission values from three groups, mostly of simple oxides on GaN. A change of insulator within one group's values was 0.63 eV off, against 1.03 eV for predicting no change, but among the metal oxides alone it was hardly better than predicting no change. Barriers for electrons failed the same check (1.6 eV off, no better than no change), and oxynitrides, the interface's own dipole and the other properties are unchecked.", "properties": {"barrier for holes": {"bar": "missed, with an error in a change of 0.63 eV, where 0.5 was allowed and predicting no change gives 1.03", "least_change_taken_as_resolved": "0.65 eV"}}, "failed": {"barrier for electrons": "an error in a change of 1.63 eV, against a bar of 0.50 and 1.60 for predicting no change"}}, "known_limit": "Against 12 measured cases on GaN and SiC, ten of this method's conduction edges were within about 0.8 eV, as often high as low. MgO's was about 3 eV too low, and that of an oxide of Al and Ti 1.5 eV too high. So a change in the barrier for electrons between insulators was no better than predicting none. Where our DFT code holds a lanthanide's 4f shell in the core, it uses pslibrary's PAW files with an added f projector. That projector was set by agreement with VASP, so a repeat in VASP isn't wholly independent.", "caveats": ["The learned potential treated Tb as Y. DFT has Tb with its 4f shell in the core, so the edges leave out any 4f levels.", "By our own rule, a cell is partly crystallised if its cations' strongest Bragg peak is over half a perfect crystal's. Glassy ones have 0.15 to 0.4 of it, and some lie between.", "The hybrid's gaps of these glasses can miss those of real films by about 2 eV either way. Silica's is 9.9 eV against a measured 8.9 (Afanas'ev and Stesmans, 2000), and MgO's barriers on GaN are 2.3 eV for holes and 0.1 for electrons, against a measured 1.2 and 2.8 (Supardan and colleagues, 2019)."], "quench_ps": 13.8, "partly_crystallised": false, "strongest_bragg_peak_of_the_cations": 0.215, "barriers_ev": {"electrons": 4.402, "holes": 1.615}, "r2scan_gap_at_one_k_point_ev": 0.943, "largest_force_left_ev_angstrom": 0.175, "structure_from_learned_potential": {"lattice_angstrom": [[9.567, 5.524, 0.0], [-9.567, 5.524, 0.0], [0.0, 0.0, 48.421]], "sites_fractional": [["Ga", 0.9984, 0.4985, 0.5773], ["Ga", 0.1594, 0.8354, 0.5816], ["Ga", 0.9922, 0.9941, 0.5769], ["Ga", 0.166, 0.3244, 0.5806], ["Ga", 0.3325, 0.6631, 0.5782], ["Ga", 0.3318, 0.1662, 0.5791], ["Ga", 0.4978, 0.4957, 0.5769], ["Ga", 0.6628, 0.8284, 0.5782], ["Ga", 0.5007, 0.9973, 0.5806], ["Ga", 0.6673, 0.3324, 0.5777], ["Ga", 0.8294, 0.6603, 0.5785], ["Ga", 0.8319, 0.1658, 0.5785], ["N", 0.1672, 0.6707, 0.5679], ["N", 0.3317, 0.9968, 0.5683], ["N", 0.1622, 0.1585, 0.5653], ["N", 0.3274, 0.493, 0.5655], ["N", 0.4975, 0.8318, 0.5657], ["N", 0.4998, 0.3303, 0.5656], ["N", 0.6664, 0.6634, 0.5652], ["N", 0.827, 0.9966, 0.5656], ["N", 0.6641, 0.1638, 0.5662], ["N", 0.8322, 0.4975, 0.564], ["N", 0.9951, 0.8271, 0.5655], ["N", 0.0027, 0.332, 0.5667], ["Ga", 0.1671, 0.6682, 0.5263], ["Ga", 0.3332, 0.9992, 0.5268], ["Ga", 0.1664, 0.1662, 0.5255], ["Ga", 0.3319, 0.4986, 0.5255], ["Ga", 0.4999, 0.8337, 0.5257], ["Ga", 0.5002, 0.333, 0.5254], ["Ga", 0.6673, 0.6665, 0.5253], ["Ga", 0.8322, 0.9994, 0.5254], ["Ga", 0.6661, 0.166, 0.5258], ["Ga", 0.8329, 0.5, 0.5248], ["Ga", 0.9996, 0.8319, 0.5255], ["Ga", 0.0011, 0.3331, 0.526], ["N", 0.0, 0.5, 0.5126], ["N", 0.1667, 0.8333, 0.5126], ["N", 0.0, 0.0, 0.5126], ["N", 0.1667, 0.3333, 0.5126], ["N", 0.3333, 0.6667, 0.5126], ["N", 0.3333, 0.1667, 0.5126], ["N", 0.5, 0.5, 0.5126], ["N", 0.6667, 0.8333, 0.5126], ["N", 0.5, 0.0, 0.5126], ["N", 0.6667, 0.3333, 0.5126], ["N", 0.8333, 0.6667, 0.5126], ["N", 0.8333, 0.1667, 0.5126], ["Ga", 0.0, 0.5, 0.4722], ["Ga", 0.1667, 0.8333, 0.4722], ["Ga", 0.0, 0.0, 0.4722], ["Ga", 0.1667, 0.3333, 0.4722], ["Ga", 0.3333, 0.6667, 0.4722], ["Ga", 0.3333, 0.1667, 0.4722], ["Ga", 0.5, 0.5, 0.4722], ["Ga", 0.6667, 0.8333, 0.4722], ["Ga", 0.5, 0.0, 0.4722], ["Ga", 0.6667, 0.3333, 0.4722], ["Ga", 0.8333, 0.6667, 0.4722], ["Ga", 0.8333, 0.1667, 0.4722], ["N", 0.1667, 0.6667, 0.459], ["N", 0.3333, 1.0, 0.459], ["N", 0.1667, 0.1667, 0.459], ["N", 0.3333, 0.5, 0.459], ["N", 0.5, 0.8333, 0.459], ["N", 0.5, 0.3333, 0.459], ["N", 0.6667, 0.6667, 0.459], ["N", 0.8333, 1.0, 0.459], ["N", 0.6667, 0.1667, 0.459], ["N", 0.8333, 0.5, 0.459], ["N", 0.0, 0.8333, 0.459], ["N", 1.0, 0.3333, 0.459], ["Ga", 0.1667, 0.6667, 0.4185], ["Ga", 0.3333, 1.0, 0.4185], ["Ga", 0.1667, 0.1667, 0.4185], ["Ga", 0.3333, 0.5, 0.4185], ["Ga", 0.5, 0.8333, 0.4185], ["Ga", 0.5, 0.3333, 0.4185], ["Ga", 0.6667, 0.6667, 0.4185], ["Ga", 0.8333, 1.0, 0.4185], ["Ga", 0.6667, 0.1667, 0.4185], ["Ga", 0.8333, 0.5, 0.4185], ["Ga", 0.0, 0.8333, 0.4185], ["Ga", 1.0, 0.3333, 0.4185], ["N", 0.0, 0.5, 0.4053], ["N", 0.1667, 0.8333, 0.4053], ["N", 0.0, 0.0, 0.4053], ["N", 0.1667, 0.3333, 0.4053], ["N", 0.3333, 0.6667, 0.4053], ["N", 0.3333, 0.1667, 0.4053], ["N", 0.5, 0.5, 0.4053], ["N", 0.6667, 0.8333, 0.4053], ["N", 0.5, 0.0, 0.4053], ["N", 0.6667, 0.3333, 0.4053], ["N", 0.8333, 0.6667, 0.4053], ["N", 0.8333, 0.1667, 0.4053], ["Ga", 0.0, 0.5, 0.3649], ["Ga", 0.1667, 0.8333, 0.3649], ["Ga", 0.0, 0.0, 0.3649], ["Ga", 0.1667, 0.3333, 0.3649], ["Ga", 0.3333, 0.6667, 0.3649], ["Ga", 0.3333, 0.1667, 0.3649], ["Ga", 0.5, 0.5, 0.3649], ["Ga", 0.6667, 0.8333, 0.3649], ["Ga", 0.5, 0.0, 0.3649], ["Ga", 0.6667, 0.3333, 0.3649], ["Ga", 0.8333, 0.6667, 0.3649], ["Ga", 0.8333, 0.1667, 0.3649], ["N", 0.1667, 0.6667, 0.3517], ["N", 0.3333, 1.0, 0.3517], ["N", 0.1667, 0.1667, 0.3517], ["N", 0.3333, 0.5, 0.3517], ["N", 0.5, 0.8333, 0.3517], ["N", 0.5, 0.3333, 0.3517], ["N", 0.6667, 0.6667, 0.3517], ["N", 0.8333, 1.0, 0.3517], ["N", 0.6667, 0.1667, 0.3517], ["N", 0.8333, 0.5, 0.3517], ["N", 0.0, 0.8333, 0.3517], ["N", 1.0, 0.3333, 0.3517], ["H", 0.3333, 1.0, 0.3306], ["H", 0.1667, 0.1667, 0.3306], ["H", 0.3333, 0.5, 0.3306], ["H", 0.5, 0.8333, 0.3306], ["H", 0.6667, 0.6667, 0.3306], ["H", 0.6667, 0.1667, 0.3306], ["H", 0.8333, 0.5, 0.3306], ["H", 0.0, 0.8333, 0.3306], ["H", 1.0, 0.3333, 0.3306], ["Ga", 0.9957, 0.5099, 0.0008], ["Ga", 0.1536, 0.8246, 0.9996], ["Ga", 0.9992, 0.0028, 0.0018], ["Ga", 0.1593, 0.3336, 0.9983], ["Ga", 0.3373, 0.6666, 0.0058], ["Ga", 0.3268, 0.163, 0.0007], ["Ga", 0.5093, 0.4976, 0.9986], ["Ga", 0.6751, 0.8361, 0.9991], ["Ga", 0.4879, 0.9906, 0.9989], ["Ga", 0.6586, 0.3254, 0.0014], ["Ga", 0.8475, 0.6701, 0.9958], ["Ga", 0.8344, 0.1707, 0.9997], ["N", 0.1742, 0.6695, 0.0144], ["N", 0.3289, 0.9979, 0.0136], ["N", 0.1642, 0.1714, 0.0132], ["N", 0.3368, 0.497, 0.0105], ["N", 0.5057, 0.833, 0.0124], ["N", 0.4935, 0.3286, 0.014], ["N", 0.6723, 0.6671, 0.0114], ["N", 0.8325, 0.0051, 0.014], ["N", 0.659, 0.1569, 0.0118], ["N", 0.8203, 0.4927, 0.014], ["N", 0.9976, 0.8359, 0.0142], ["N", 0.9988, 0.3419, 0.0133], ["Ga", 0.1665, 0.6674, 0.0545], ["Ga", 0.333, 1.0, 0.0534], ["Ga", 0.1663, 0.1671, 0.0535], ["Ga", 0.334, 0.4976, 0.0533], ["Ga", 0.5029, 0.8353, 0.0538], ["Ga", 0.4993, 0.3328, 0.0538], ["Ga", 0.6688, 0.6669, 0.0522], ["Ga", 0.8332, 0.0008, 0.0537], ["Ga", 0.6658, 0.1652, 0.053], ["Ga", 0.8312, 0.4999, 0.0536], ["Ga", 0.999, 0.8328, 0.0537], ["Ga", 0.9997, 0.3346, 0.0534], ["N", 0.0, 0.5, 0.0669], ["N", 0.1667, 0.8333, 0.0669], ["N", 0.0, 0.0, 0.0669], ["N", 0.1667, 0.3333, 0.0669], ["N", 0.3333, 0.6667, 0.0669], ["N", 0.3333, 0.1667, 0.0669], ["N", 0.5, 0.5, 0.0669], ["N", 0.6667, 0.8333, 0.0669], ["N", 0.5, 0.0, 0.0669], ["N", 0.6667, 0.3333, 0.0669], ["N", 0.8333, 0.6667, 0.0669], ["N", 0.8333, 0.1667, 0.0669], ["Ga", 0.0, 0.5, 0.1073], ["Ga", 0.1667, 0.8333, 0.1073], ["Ga", 0.0, 0.0, 0.1073], ["Ga", 0.1667, 0.3333, 0.1073], ["Ga", 0.3333, 0.6667, 0.1073], ["Ga", 0.3333, 0.1667, 0.1073], ["Ga", 0.5, 0.5, 0.1073], ["Ga", 0.6667, 0.8333, 0.1073], ["Ga", 0.5, 0.0, 0.1073], ["Ga", 0.6667, 0.3333, 0.1073], ["Ga", 0.8333, 0.6667, 0.1073], ["Ga", 0.8333, 0.1667, 0.1073], ["N", 0.1667, 0.6667, 0.1205], ["N", 0.3333, 1.0, 0.1205], ["N", 0.1667, 0.1667, 0.1205], ["N", 0.3333, 0.5, 0.1205], ["N", 0.5, 0.8333, 0.1205], ["N", 0.5, 0.3333, 0.1205], ["N", 0.6667, 0.6667, 0.1205], ["N", 0.8333, 1.0, 0.1205], ["N", 0.6667, 0.1667, 0.1205], ["N", 0.8333, 0.5, 0.1205], ["N", 0.0, 0.8333, 0.1205], ["N", 1.0, 0.3333, 0.1205], ["Ga", 0.1667, 0.6667, 0.1609], ["Ga", 0.3333, 1.0, 0.1609], ["Ga", 0.1667, 0.1667, 0.1609], ["Ga", 0.3333, 0.5, 0.1609], ["Ga", 0.5, 0.8333, 0.1609], ["Ga", 0.5, 0.3333, 0.1609], ["Ga", 0.6667, 0.6667, 0.1609], ["Ga", 0.8333, 1.0, 0.1609], ["Ga", 0.6667, 0.1667, 0.1609], ["Ga", 0.8333, 0.5, 0.1609], ["Ga", 0.0, 0.8333, 0.1609], ["Ga", 1.0, 0.3333, 0.1609], ["N", 0.0, 0.5, 0.1741], ["N", 0.1667, 0.8333, 0.1741], ["N", 0.0, 0.0, 0.1741], ["N", 0.1667, 0.3333, 0.1741], ["N", 0.3333, 0.6667, 0.1741], ["N", 0.3333, 0.1667, 0.1741], ["N", 0.5, 0.5, 0.1741], ["N", 0.6667, 0.8333, 0.1741], ["N", 0.5, 0.0, 0.1741], ["N", 0.6667, 0.3333, 0.1741], ["N", 0.8333, 0.6667, 0.1741], ["N", 0.8333, 0.1667, 0.1741], ["Ga", 0.0, 0.5, 0.2146], ["Ga", 0.1667, 0.8333, 0.2146], ["Ga", 0.0, 0.0, 0.2146], ["Ga", 0.1667, 0.3333, 0.2146], ["Ga", 0.3333, 0.6667, 0.2146], ["Ga", 0.3333, 0.1667, 0.2146], ["Ga", 0.5, 0.5, 0.2146], ["Ga", 0.6667, 0.8333, 0.2146], ["Ga", 0.5, 0.0, 0.2146], ["Ga", 0.6667, 0.3333, 0.2146], ["Ga", 0.8333, 0.6667, 0.2146], ["Ga", 0.8333, 0.1667, 0.2146], ["N", 0.1667, 0.6667, 0.2278], ["N", 0.3333, 1.0, 0.2278], ["N", 0.1667, 0.1667, 0.2278], ["N", 0.3333, 0.5, 0.2278], ["N", 0.5, 0.8333, 0.2278], ["N", 0.5, 0.3333, 0.2278], ["N", 0.6667, 0.6667, 0.2278], ["N", 0.8333, 1.0, 0.2278], ["N", 0.6667, 0.1667, 0.2278], ["N", 0.8333, 0.5, 0.2278], ["N", 0.0, 0.8333, 0.2278], ["N", 1.0, 0.3333, 0.2278], ["H", 0.3333, 1.0, 0.2488], ["H", 0.1667, 0.1667, 0.2488], ["H", 0.3333, 0.5, 0.2488], ["H", 0.5, 0.8333, 0.2488], ["H", 0.6667, 0.6667, 0.2488], ["H", 0.6667, 0.1667, 0.2488], ["H", 0.8333, 0.5, 0.2488], ["H", 0.0, 0.8333, 0.2488], ["H", 1.0, 0.3333, 0.2488], ["O", 0.8793, 0.3705, 0.6993], ["O", 0.9854, 0.2346, 0.9182], ["P", 0.5679, 0.773, 0.6771], ["O", 0.4311, 0.3725, 0.87], ["Tb", 0.9664, 0.625, 0.9315], ["O", 0.9721, 0.5107, 0.6145], ["O", 0.6372, 0.9751, 0.8297], ["P", 0.9738, 0.9647, 0.7342], ["O", 0.5639, 0.8879, 0.6594], ["O", 0.7641, 0.3542, 0.742], ["O", 0.38, 0.2101, 0.7259], ["O", 0.8196, 0.6191, 0.617], ["O", 0.7294, 0.491, 0.9273], ["O", 0.1647, 0.2756, 0.6172], ["P", 0.8519, 0.7978, 0.684], ["O", 0.8168, 0.5901, 0.7585], ["O", 0.459, 0.8206, 0.7535], ["O", 0.1259, 0.869, 0.6195], ["O", 0.9868, 0.4408, 0.9397], ["P", 0.5102, 0.3662, 0.7213], ["P", 0.9377, 0.7255, 0.7725], ["O", 0.9308, 0.934, 0.7036], ["O", 0.558, 0.7572, 0.859], ["O", 0.2186, 0.1527, 0.9143], ["P", 0.9586, 0.4504, 0.6723], ["O", 0.9772, 0.7081, 0.8893], ["P", 0.8511, 0.8771, 0.9497], ["O", 0.626, 0.3047, 0.9636], ["O", 0.8908, 0.018, 0.7497], ["P", 0.255, 0.2344, 0.6358], ["O", 0.3614, 0.5162, 0.8378], ["O", 0.7226, 0.0308, 0.7145], ["O", 0.1282, 0.0805, 0.7316], ["O", 0.3529, 0.5566, 0.8834], ["P", 0.3003, 0.8583, 0.8489], ["O", 0.1267, 0.3422, 0.9612], ["O", 0.8667, 0.7767, 0.7938], ["P", 0.7851, 0.0846, 0.7414], ["O", 0.4926, 0.6409, 0.6569], ["O", 0.3636, 0.9354, 0.8741], ["P", 0.8472, 0.1659, 0.647], ["O", 0.4338, 0.0269, 0.6641], ["O", 0.8542, 0.7408, 0.9576], ["O", 0.7729, 0.8497, 0.8293], ["P", 0.7197, 0.4272, 0.7647], ["O", 0.5987, 0.3775, 0.6985], ["P", 0.0149, 0.7938, 0.8637], ["O", 0.5103, 0.7394, 0.7044], ["O", 0.7154, 0.3797, 0.7927], ["P", 0.7797, 0.7146, 0.8221], ["O", 0.3202, 0.3202, 0.6599], ["O", 0.8419, 0.48, 0.6577], ["O", 0.947, 0.9436, 0.6138], ["P", 0.2694, 0.1675, 0.7501], ["O", 0.9757, 0.0027, 0.9643], ["O", 0.4171, 0.91, 0.9632], ["O", 0.4894, 0.5144, 0.6147], ["Tb", 0.0115, 0.0918, 0.8923], ["O", 0.7874, 0.9862, 0.8707], ["O", 0.7102, 0.0725, 0.7677], ["P", 0.6915, 0.9055, 0.848], ["O", 0.8244, 0.6701, 0.6975], ["O", 0.9968, 0.6403, 0.9762], ["O", 0.6501, 0.5848, 0.819], ["P", 0.9892, 0.3057, 0.945], ["O", 0.2705, 0.3055, 0.7576], ["O", 0.0307, 0.5147, 0.7412], ["O", 0.1872, 0.4002, 0.718], ["O", 0.6169, 0.7065, 0.7552], ["P", 0.3211, 0.4061, 0.8659], ["O", 0.9652, 0.8349, 0.7473], ["P", 0.4002, 0.646, 0.8563], ["O", 0.8586, 0.2048, 0.9625], ["O", 0.8471, 0.1632, 0.6155], ["O", 0.4785, 0.3023, 0.9242], ["O", 0.4386, 0.4577, 0.7207], ["O", 0.697, 0.1437, 0.6551], ["O", 0.1685, 0.3019, 0.8665], ["O", 0.3618, 0.0454, 0.9292], ["P", 0.6036, 0.4039, 0.9446], ["O", 0.8904, 0.0774, 0.6608], ["P", 0.4918, 0.6463, 0.6248], ["O", 0.8719, 0.9041, 0.9192], ["P", 0.5426, 0.016, 0.6497], ["O", 0.5292, 0.9954, 0.618], ["O", 0.2788, 0.0844, 0.7722], ["P", 0.2939, 0.901, 0.9461], ["O", 0.3612, 0.6515, 0.6157], ["O", 0.2197, 0.7746, 0.9282], ["O", 0.3462, 0.9177, 0.8205], ["O", 0.0951, 0.5733, 0.6739], ["P", 0.8335, 0.4924, 0.6257], ["P", 0.3332, 0.1722, 0.9329], ["O", 0.7274, 0.8091, 0.6721], ["O", 0.8884, 0.7091, 0.8421], ["P", 0.3024, 0.4382, 0.7368], ["Tb", 0.5087, 0.9427, 0.7915], ["O", 0.3465, 0.2021, 0.616], ["O", 0.35, 0.5579, 0.7574], ["O", 0.1871, 0.9107, 0.965], ["O", 0.9118, 0.2457, 0.7391], ["O", 0.1327, 0.7804, 0.8476], ["O", 0.4855, 0.7321, 0.7967], ["O", 0.1449, 0.0739, 0.6472], ["O", 0.7062, 0.3572, 0.6154], ["O", 0.0462, 0.9414, 0.8652], ["O", 0.948, 0.3273, 0.6542], ["P", 0.0465, 0.9319, 0.6339], ["P", 0.4937, 0.7124, 0.7652], ["O", 0.3151, 0.1955, 0.9632], ["O", 0.5509, 0.4884, 0.9611], ["O", 0.9578, 0.8363, 0.6588], ["O", 0.6257, 0.7771, 0.615], ["O", 0.7105, 0.8578, 0.9611], ["P", 0.9144, 0.3853, 0.7316], ["O", 0.5758, 0.3978, 0.752], ["O", 0.3124, 0.7113, 0.848], ["O", 0.064, 0.7278, 0.7808]]}, "structure_after_r2scan": {"lattice_angstrom": [[9.567, 5.524, 0.0], [-9.567, 5.524, 0.0], [0.0, 0.0, 48.421]], "sites_fractional": [["Ga", 0.0006, 0.5003, 0.5775], ["Ga", 0.163, 0.8386, 0.5819], ["Ga", 0.9949, 0.9959, 0.5777], ["Ga", 0.1682, 0.3267, 0.5808], ["Ga", 0.3347, 0.6653, 0.5787], ["Ga", 0.3353, 0.1694, 0.5793], ["Ga", 0.5002, 0.4985, 0.5778], ["Ga", 0.665, 0.831, 0.5783], ["Ga", 0.505, 0.0002, 0.5811], ["Ga", 0.6696, 0.3351, 0.5781], ["Ga", 0.8318, 0.6628, 0.5789], ["Ga", 0.8354, 0.169, 0.5792], ["N", 0.1695, 0.6729, 0.5681], ["N", 0.3357, 0.9999, 0.5685], ["N", 0.1645, 0.1604, 0.5657], ["N", 0.3301, 0.4954, 0.5658], ["N", 0.4996, 0.834, 0.5658], ["N", 0.5028, 0.3341, 0.5656], ["N", 0.6687, 0.6658, 0.5654], ["N", 0.83, 0.9994, 0.5662], ["N", 0.6679, 0.1672, 0.5665], ["N", 0.8345, 0.5001, 0.5641], ["N", 0.9976, 0.8294, 0.5659], ["N", 0.0057, 0.3346, 0.5665], ["Ga", 0.1675, 0.6685, 0.5265], ["Ga", 0.3338, 0.9997, 0.5269], ["Ga", 0.1666, 0.1663, 0.5257], ["Ga", 0.3322, 0.4988, 0.5258], ["Ga", 0.5, 0.8339, 0.5258], ["Ga", 0.5006, 0.3337, 0.5255], ["Ga", 0.6674, 0.6666, 0.5255], ["Ga", 0.8326, 0.9999, 0.5257], ["Ga", 0.6666, 0.1665, 0.526], ["Ga", 0.8331, 0.5002, 0.5249], ["Ga", 0.9998, 0.8322, 0.5258], ["Ga", 0.0015, 0.3335, 0.5261], ["N", 0.0, 0.5, 0.5126], ["N", 0.1667, 0.8333, 0.5126], ["N", 0.0, 0.0, 0.5126], ["N", 0.1667, 0.3333, 0.5126], ["N", 0.3333, 0.6667, 0.5126], ["N", 0.3333, 0.1667, 0.5126], ["N", 0.5, 0.5, 0.5126], ["N", 0.6667, 0.8333, 0.5126], ["N", 0.5, 0.0, 0.5126], ["N", 0.6667, 0.3333, 0.5126], ["N", 0.8333, 0.6667, 0.5126], ["N", 0.8333, 0.1667, 0.5126], ["Ga", 0.0, 0.5, 0.4722], ["Ga", 0.1667, 0.8333, 0.4722], ["Ga", 0.0, 0.0, 0.4722], ["Ga", 0.1667, 0.3333, 0.4722], ["Ga", 0.3333, 0.6667, 0.4722], ["Ga", 0.3333, 0.1667, 0.4722], ["Ga", 0.5, 0.5, 0.4722], ["Ga", 0.6667, 0.8333, 0.4722], ["Ga", 0.5, 0.0, 0.4722], ["Ga", 0.6667, 0.3333, 0.4722], ["Ga", 0.8333, 0.6667, 0.4722], ["Ga", 0.8333, 0.1667, 0.4722], ["N", 0.1667, 0.6667, 0.459], ["N", 0.3333, 1.0, 0.459], ["N", 0.1667, 0.1667, 0.459], ["N", 0.3333, 0.5, 0.459], ["N", 0.5, 0.8333, 0.459], ["N", 0.5, 0.3333, 0.459], ["N", 0.6667, 0.6667, 0.459], ["N", 0.8333, 1.0, 0.459], ["N", 0.6667, 0.1667, 0.459], ["N", 0.8333, 0.5, 0.459], ["N", 0.0, 0.8333, 0.459], ["N", 1.0, 0.3333, 0.459], ["Ga", 0.1667, 0.6667, 0.4185], ["Ga", 0.3333, 1.0, 0.4185], ["Ga", 0.1667, 0.1667, 0.4185], ["Ga", 0.3333, 0.5, 0.4185], ["Ga", 0.5, 0.8333, 0.4185], ["Ga", 0.5, 0.3333, 0.4185], ["Ga", 0.6667, 0.6667, 0.4185], ["Ga", 0.8333, 1.0, 0.4185], ["Ga", 0.6667, 0.1667, 0.4185], ["Ga", 0.8333, 0.5, 0.4185], ["Ga", 0.0, 0.8333, 0.4185], ["Ga", 1.0, 0.3333, 0.4185], ["N", 0.0, 0.5, 0.4053], ["N", 0.1667, 0.8333, 0.4053], ["N", 0.0, 0.0, 0.4053], ["N", 0.1667, 0.3333, 0.4053], ["N", 0.3333, 0.6667, 0.4053], ["N", 0.3333, 0.1667, 0.4053], ["N", 0.5, 0.5, 0.4053], ["N", 0.6667, 0.8333, 0.4053], ["N", 0.5, 0.0, 0.4053], ["N", 0.6667, 0.3333, 0.4053], ["N", 0.8333, 0.6667, 0.4053], ["N", 0.8333, 0.1667, 0.4053], ["Ga", 0.0, 0.5, 0.3649], ["Ga", 0.1667, 0.8333, 0.3649], ["Ga", 0.0, 0.0, 0.3649], ["Ga", 0.1667, 0.3333, 0.3649], ["Ga", 0.3333, 0.6667, 0.3649], ["Ga", 0.3333, 0.1667, 0.3649], ["Ga", 0.5, 0.5, 0.3649], ["Ga", 0.6667, 0.8333, 0.3649], ["Ga", 0.5, 0.0, 0.3649], ["Ga", 0.6667, 0.3333, 0.3649], ["Ga", 0.8333, 0.6667, 0.3649], ["Ga", 0.8333, 0.1667, 0.3649], ["N", 0.1667, 0.6667, 0.3517], ["N", 0.3333, 1.0, 0.3517], ["N", 0.1667, 0.1667, 0.3517], ["N", 0.3333, 0.5, 0.3517], ["N", 0.5, 0.8333, 0.3517], ["N", 0.5, 0.3333, 0.3517], ["N", 0.6667, 0.6667, 0.3517], ["N", 0.8333, 1.0, 0.3517], ["N", 0.6667, 0.1667, 0.3517], ["N", 0.8333, 0.5, 0.3517], ["N", 0.0, 0.8333, 0.3517], ["N", 1.0, 0.3333, 0.3517], ["H", 0.3333, 1.0, 0.3306], ["H", 0.1667, 0.1667, 0.3306], ["H", 0.3333, 0.5, 0.3306], ["H", 0.5, 0.8333, 0.3306], ["H", 0.6667, 0.6667, 0.3306], ["H", 0.6667, 0.1667, 0.3306], ["H", 0.8333, 0.5, 0.3306], ["H", 0.0, 0.8333, 0.3306], ["H", 1.0, 0.3333, 0.3306], ["Ga", 0.9961, 0.5094, 0.9991], ["Ga", 0.1535, 0.8248, 0.9994], ["Ga", 0.9998, 0.0037, 0.0021], ["Ga", 0.1605, 0.3335, 0.9988], ["Ga", 0.338, 0.6671, 0.0056], ["Ga", 0.3274, 0.1636, 0.0008], ["Ga", 0.5107, 0.498, 0.9987], ["Ga", 0.676, 0.8369, 0.9993], ["Ga", 0.4885, 0.9915, 0.9991], ["Ga", 0.6592, 0.326, 0.0015], ["Ga", 0.8491, 0.6719, 0.9958], ["Ga", 0.8345, 0.1704, 0.0002], ["N", 0.1744, 0.6688, 0.0141], ["N", 0.3294, 0.9985, 0.0137], ["N", 0.1651, 0.1717, 0.0135], ["N", 0.3381, 0.4977, 0.0107], ["N", 0.5065, 0.8339, 0.0125], ["N", 0.4943, 0.3289, 0.0141], ["N", 0.6731, 0.6679, 0.0116], ["N", 0.8331, 0.0054, 0.0144], ["N", 0.6597, 0.1576, 0.012], ["N", 0.8217, 0.4928, 0.0136], ["N", 0.9985, 0.8374, 0.0144], ["N", 0.9996, 0.3426, 0.0132], ["Ga", 0.1661, 0.6671, 0.0542], ["Ga", 0.3328, 0.0, 0.0534], ["Ga", 0.1664, 0.1671, 0.0535], ["Ga", 0.3341, 0.4976, 0.0532], ["Ga", 0.503, 0.8354, 0.0537], ["Ga", 0.4993, 0.3328, 0.0537], ["Ga", 0.6691, 0.667, 0.0522], ["Ga", 0.8333, 0.0008, 0.0538], ["Ga", 0.6658, 0.1653, 0.053], ["Ga", 0.8316, 0.4999, 0.0532], ["Ga", 0.999, 0.833, 0.0537], ["Ga", 0.9998, 0.3352, 0.0532], ["N", 0.0, 0.5, 0.0669], ["N", 0.1667, 0.8333, 0.0669], ["N", 0.0, 0.0, 0.0669], ["N", 0.1667, 0.3333, 0.0669], ["N", 0.3333, 0.6667, 0.0669], ["N", 0.3333, 0.1667, 0.0669], ["N", 0.5, 0.5, 0.0669], ["N", 0.6667, 0.8333, 0.0669], ["N", 0.5, 0.0, 0.0669], ["N", 0.6667, 0.3333, 0.0669], ["N", 0.8333, 0.6667, 0.0669], ["N", 0.8333, 0.1667, 0.0669], ["Ga", 0.0, 0.5, 0.1073], ["Ga", 0.1667, 0.8333, 0.1073], ["Ga", 0.0, 0.0, 0.1073], ["Ga", 0.1667, 0.3333, 0.1073], ["Ga", 0.3333, 0.6667, 0.1073], ["Ga", 0.3333, 0.1667, 0.1073], ["Ga", 0.5, 0.5, 0.1073], ["Ga", 0.6667, 0.8333, 0.1073], ["Ga", 0.5, 0.0, 0.1073], ["Ga", 0.6667, 0.3333, 0.1073], ["Ga", 0.8333, 0.6667, 0.1073], ["Ga", 0.8333, 0.1667, 0.1073], ["N", 0.1667, 0.6667, 0.1205], ["N", 0.3333, 1.0, 0.1205], ["N", 0.1667, 0.1667, 0.1205], ["N", 0.3333, 0.5, 0.1205], ["N", 0.5, 0.8333, 0.1205], ["N", 0.5, 0.3333, 0.1205], ["N", 0.6667, 0.6667, 0.1205], ["N", 0.8333, 1.0, 0.1205], ["N", 0.6667, 0.1667, 0.1205], ["N", 0.8333, 0.5, 0.1205], ["N", 0.0, 0.8333, 0.1205], ["N", 1.0, 0.3333, 0.1205], ["Ga", 0.1667, 0.6667, 0.1609], ["Ga", 0.3333, 1.0, 0.1609], ["Ga", 0.1667, 0.1667, 0.1609], ["Ga", 0.3333, 0.5, 0.1609], ["Ga", 0.5, 0.8333, 0.1609], ["Ga", 0.5, 0.3333, 0.1609], ["Ga", 0.6667, 0.6667, 0.1609], ["Ga", 0.8333, 1.0, 0.1609], ["Ga", 0.6667, 0.1667, 0.1609], ["Ga", 0.8333, 0.5, 0.1609], ["Ga", 0.0, 0.8333, 0.1609], ["Ga", 1.0, 0.3333, 0.1609], ["N", 0.0, 0.5, 0.1741], ["N", 0.1667, 0.8333, 0.1741], ["N", 0.0, 0.0, 0.1741], ["N", 0.1667, 0.3333, 0.1741], ["N", 0.3333, 0.6667, 0.1741], ["N", 0.3333, 0.1667, 0.1741], ["N", 0.5, 0.5, 0.1741], ["N", 0.6667, 0.8333, 0.1741], ["N", 0.5, 0.0, 0.1741], ["N", 0.6667, 0.3333, 0.1741], ["N", 0.8333, 0.6667, 0.1741], ["N", 0.8333, 0.1667, 0.1741], ["Ga", 0.0, 0.5, 0.2146], ["Ga", 0.1667, 0.8333, 0.2146], ["Ga", 0.0, 0.0, 0.2146], ["Ga", 0.1667, 0.3333, 0.2146], ["Ga", 0.3333, 0.6667, 0.2146], ["Ga", 0.3333, 0.1667, 0.2146], ["Ga", 0.5, 0.5, 0.2146], ["Ga", 0.6667, 0.8333, 0.2146], ["Ga", 0.5, 0.0, 0.2146], ["Ga", 0.6667, 0.3333, 0.2146], ["Ga", 0.8333, 0.6667, 0.2146], ["Ga", 0.8333, 0.1667, 0.2146], ["N", 0.1667, 0.6667, 0.2278], ["N", 0.3333, 1.0, 0.2278], ["N", 0.1667, 0.1667, 0.2278], ["N", 0.3333, 0.5, 0.2278], ["N", 0.5, 0.8333, 0.2278], ["N", 0.5, 0.3333, 0.2278], ["N", 0.6667, 0.6667, 0.2278], ["N", 0.8333, 1.0, 0.2278], ["N", 0.6667, 0.1667, 0.2278], ["N", 0.8333, 0.5, 0.2278], ["N", 0.0, 0.8333, 0.2278], ["N", 1.0, 0.3333, 0.2278], ["H", 0.3333, 1.0, 0.2488], ["H", 0.1667, 0.1667, 0.2488], ["H", 0.3333, 0.5, 0.2488], ["H", 0.5, 0.8333, 0.2488], ["H", 0.6667, 0.6667, 0.2488], ["H", 0.6667, 0.1667, 0.2488], ["H", 0.8333, 0.5, 0.2488], ["H", 0.0, 0.8333, 0.2488], ["H", 1.0, 0.3333, 0.2488], ["O", 0.8953, 0.3938, 0.7005], ["O", 0.9859, 0.2492, 0.918], ["P", 0.5909, 0.7878, 0.6771], ["O", 0.4296, 0.3914, 0.8735], ["Tb", 0.9688, 0.6293, 0.9316], ["O", 0.9735, 0.5118, 0.6146], ["O", 0.6392, 0.9905, 0.8303], ["P", 0.9804, 0.9802, 0.7348], ["O", 0.5844, 0.9062, 0.6613], ["O", 0.7798, 0.3786, 0.7429], ["O", 0.3896, 0.2246, 0.7273], ["O", 0.8272, 0.627, 0.6175], ["O", 0.732, 0.4905, 0.9275], ["O", 0.1769, 0.2872, 0.6177], ["P", 0.868, 0.8092, 0.6843], ["O", 0.8216, 0.6079, 0.761], ["O", 0.4729, 0.8308, 0.7542], ["O", 0.1386, 0.8794, 0.6197], ["O", 0.9874, 0.4442, 0.9462], ["P", 0.52, 0.3812, 0.7233], ["P", 0.9449, 0.7431, 0.7744], ["O", 0.931, 0.9433, 0.7046], ["O", 0.5464, 0.7723, 0.8601], ["O", 0.2165, 0.158, 0.915], ["P", 0.9693, 0.4668, 0.6728], ["O", 0.9885, 0.7179, 0.8892], ["P", 0.8528, 0.8803, 0.9497], ["O", 0.6264, 0.3043, 0.9637], ["O", 0.9035, 0.0415, 0.7499], ["P", 0.2686, 0.2464, 0.6359], ["O", 0.3591, 0.5262, 0.8386], ["O", 0.7406, 0.0641, 0.7147], ["O", 0.1367, 0.0917, 0.7316], ["O", 0.3419, 0.5692, 0.8837], ["P", 0.2881, 0.8637, 0.8472], ["O", 0.127, 0.3345, 0.9616], ["O", 0.8783, 0.7932, 0.797], ["P", 0.8006, 0.112, 0.7419], ["O", 0.5006, 0.6555, 0.6575], ["O", 0.3418, 0.9378, 0.8731], ["P", 0.8656, 0.1833, 0.6473], ["O", 0.4506, 0.0414, 0.6623], ["O", 0.855, 0.7432, 0.9571], ["O", 0.7608, 0.8504, 0.8305], ["P", 0.7311, 0.4441, 0.7663], ["O", 0.6093, 0.3958, 0.7004], ["P", 0.0091, 0.7989, 0.8633], ["O", 0.5485, 0.757, 0.7054], ["O", 0.7293, 0.3937, 0.7939], ["P", 0.7741, 0.7198, 0.8226], ["O", 0.335, 0.3327, 0.6599], ["O", 0.8457, 0.484, 0.6579], ["O", 0.9578, 0.9524, 0.615], ["P", 0.2753, 0.1779, 0.7507], ["O", 0.9779, 0.0029, 0.9647], ["O", 0.4194, 0.9162, 0.9633], ["O", 0.4968, 0.5236, 0.6155], ["Tb", 0.0106, 0.1011, 0.8919], ["O", 0.7817, 0.9906, 0.8717], ["O", 0.7231, 0.0952, 0.7681], ["P", 0.686, 0.9144, 0.8486], ["O", 0.8424, 0.6833, 0.6982], ["O", 0.9985, 0.6487, 0.9767], ["O", 0.6485, 0.5892, 0.8173], ["P", 0.9896, 0.3056, 0.9465], ["O", 0.2745, 0.3144, 0.7589], ["O", 0.0452, 0.5414, 0.7424], ["O", 0.1987, 0.4211, 0.7204], ["O", 0.628, 0.7154, 0.7592], ["P", 0.3178, 0.4194, 0.8671], ["O", 0.9672, 0.853, 0.7496], ["P", 0.3907, 0.6568, 0.8563], ["O", 0.8593, 0.1959, 0.9628], ["O", 0.8707, 0.1893, 0.6158], ["O", 0.4792, 0.304, 0.9243], ["O", 0.4482, 0.4723, 0.7234], ["O", 0.7143, 0.1601, 0.6549], ["O", 0.1662, 0.3115, 0.8672], ["O", 0.3597, 0.0477, 0.9289], ["P", 0.605, 0.4038, 0.9446], ["O", 0.9054, 0.0907, 0.6606], ["P", 0.4981, 0.6556, 0.6254], ["O", 0.8739, 0.9119, 0.9194], ["P", 0.562, 0.0296, 0.6493], ["O", 0.5532, 0.0039, 0.6177], ["O", 0.2831, 0.0942, 0.7729], ["P", 0.2955, 0.9047, 0.9461], ["O", 0.3666, 0.659, 0.6163], ["O", 0.2221, 0.7762, 0.9288], ["O", 0.345, 0.9241, 0.8195], ["O", 0.1024, 0.5943, 0.6732], ["P", 0.8368, 0.4975, 0.6259], ["P", 0.3324, 0.1752, 0.933], ["O", 0.7455, 0.815, 0.6694], ["O", 0.8702, 0.7077, 0.8453], ["P", 0.3118, 0.4522, 0.7394], ["Tb", 0.5163, 0.9605, 0.7912], ["O", 0.3587, 0.2139, 0.6158], ["O", 0.3606, 0.5674, 0.761], ["O", 0.1891, 0.914, 0.9652], ["O", 0.9289, 0.2728, 0.7411], ["O", 0.1208, 0.7903, 0.8441], ["O", 0.4934, 0.7505, 0.7988], ["O", 0.1602, 0.0866, 0.6474], ["O", 0.7067, 0.3644, 0.6158], ["O", 0.0368, 0.9451, 0.8654], ["O", 0.9654, 0.3416, 0.6565], ["P", 0.0612, 0.9433, 0.6345], ["P", 0.5048, 0.7244, 0.7677], ["O", 0.3168, 0.1971, 0.9635], ["O", 0.5551, 0.4894, 0.9615], ["O", 0.9824, 0.8531, 0.6606], ["O", 0.6316, 0.7861, 0.6154], ["O", 0.7127, 0.8602, 0.9615], ["P", 0.9304, 0.4111, 0.7327], ["O", 0.5842, 0.408, 0.754], ["O", 0.2974, 0.7154, 0.8479], ["O", 0.072, 0.7458, 0.7818]]}, "definitions": "The barrier for holes is the channel's valence edge less the insulator's, and that for electrons is the insulator's conduction edge less the channel's. By our own rule, the glass's valence edge passes over one filled level for every 20 anions, which in oxides usually puts it 0.2 to 0.7 eV under the highest, and with nitrogen can put it further. Its conduction edge passes over up to as many empty levels that are spread over fewer than ten atoms.", "run_times": ["r²SCAN and HSE06 on the channel's crystal in our DFT code (4 atoms): 11 s on 16 vCPUs (Intel Xeon).", "melt, quench and vibrations of the glass with PET-MAD, 6 runs (109 atoms): 828 to 916 s each on 4 vCPUs (Intel Xeon).", "r²SCAN relaxation of the glass in our DFT code, 6 runs (109 atoms): 423 to 2,492 s each on 16 vCPUs (Intel Xeon).", "levels of the glass in our DFT code, once with HSE06 and twice with dielectric-dependent PBE0, 6 runs (109 atoms): 399 to 533 s each on 16 vCPUs (Intel Xeon).", "melt and quench of the insulator on the channel with PET-MAD, 10 runs (286 atoms): 1,171 to 1,795 s each on 16 vCPUs (AMD EPYC).", "r²SCAN relaxation of the stack in our DFT code, 10 runs (376 atoms): 745 to 2,177 s each on 16 vCPUs (Intel Xeon)."]}